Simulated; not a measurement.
{"formula": "SmPO4", "space_group": "P2_1/c", "property": "the electronic and static permittivities, Born charges and optical vibrations at Γ", "method": {"name": "the dielectric response, starting from the crystal as relaxed in revPBE", "program": "our DFT code", "run_in": "revPBE", "as_run": ["Our DFT code calculated the response to a field and the vibrations at Γ by perturbation theory in revPBE, for the relaxed crystal."], "by_quantity": ["birefringence: revPBE, of the electrons alone, at long wavelengths; in size", "refractive index: revPBE, of the electrons alone, at long wavelengths"], "in_general": "Perturbation theory gives the electronic permittivity and, except in most magnets, the Born charges. Where it can't take the ground state's functional, another stands in. Harmonic vibrations give the ions' part. Against measurements, r²SCAN's electronic permittivity was typically 5% off (HSE06's 2%), at worst 31% high or 66% low, and the top frequency 3%. Across 120 crystals, r²SCAN's static permittivity was typically 4% off below 20, and 21% above. Our DFT code gives the electrons' response and force constants. A repeat uses VASP. Our own scripts take slopes where runs give only forces or Berry phases, impose symmetry and sum rules, find the modes, and apply Gonze and Lee's formulas.", "caveats": ["Our PAW files hold the 4f electrons of Sm in the core, as those of a trivalent ion, so its 4f moments and levels are left out unless a method treats that shell by name."]}, "notes": ["Our DFT code calculated the response to a field and the vibrations at Γ by perturbation theory in revPBE, for the relaxed crystal."], "values": {"electronic_permittivity": 3.45, "static_permittivity": 13.4, "refractive_index": 1.859, "birefringence": 0.086, "lowest_optical_vibration_at_Γ_in_cm⁻¹": 77, "highest_vibration_at_Γ_without_the_longitudinal_shift_in_cm⁻¹": 1040, "highest_vibration_at_Γ_with_the_longitudinal_shift_in_cm⁻¹": 1116}, "structure": {"cell": {"a": 6.434, "b": 7.025, "c": 8.184, "beta": 125.37}, "sites": [["Sm", "4e", 0.193, 0.1547, 0.2877], ["P", "4e", 0.3078, 0.6594, 0.1981], ["O", "4e", 0.1185, 0.6681, 0.6188], ["O", "4e", 0.1827, 0.5026, 0.2493], ["O", "4e", 0.3432, 0.5982, 0.0324], ["O", "4e", 0.4149, 0.2078, 0.1239]], "relaxed_in": "revPBE", "starting_structure": "a measured one from the Crystallography Open Database"}, "notes_on_the_results": {"notes": ["Electronic permittivity ε∞, with the ions held: 3.36 along b, and from 3.34 to 3.66 in the plane of a and c, with a mean of 3.45. Well below the gap and above the vibrations, the mean gives a refractive index of 1.859, and the birefringence is 0.086.", "Born charges in e, as means over directions: Sm +4.11, P +3.52 (principal values +3.12, +3.32 and +4.12), O1 −1.92 (principal values −2.59, −1.69 and −1.49), O2 −1.92 (principal values −2.83, −1.90 and −1.02), O3 −1.92 (principal values −2.78, −1.83 and −1.17), O4 −1.87 (principal values −2.66, −1.93 and −1.01).", "Static permittivity, with the ions free and the cell held: 12.1 along b, and from 12.3 to 15.9 in the plane of a and c, with a mean of 13.4. Of the 9.98 that the ions add to the mean, 1.83 comes from the vibration at 149 cm⁻¹ (kinetic energy 47% O, 41% Sm and 12% P), 1.53 from that at 188 cm⁻¹ (64% O and 30% Sm) and 1.21 from that at 99 cm⁻¹ (71% Sm and 21% O). The lowest vibration that adds 0.1 or more is at 84 cm⁻¹ (87% Sm and 10% O), and adds 0.16. The polar vibrations' mean frequency, weighted by what each adds and taken over inverse squares, is 152 cm⁻¹.", "Optical vibrations at Γ, without the longitudinal shift, run from 77 to 1040 cm⁻¹, and number 69. The lowest one's kinetic energy is 91% Sm, and the highest one's 58% O and 42% P. With the field that a long polar wave brings, the highest frequency in any direction is 1116 cm⁻¹."]}, "run_times": {"this_calculation": ["Our DFT code, revPBE DFPT Γ-point phonons, permittivity and Born charges with their ground state (24 atoms, 36 k-points): 5.6 min on 16 vCPUs (Intel Xeon)."]}}